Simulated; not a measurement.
{"formula": "PH4Cl", "space_group": "P4/nmm", "property": "band gap", "method": {"name": "HSE06, without phonons or spin–orbit coupling, but for the values that name the coupling", "program": "dft", "known_error": "In our tests on crystals of molecules or rare-gas atoms, HSE06's gap was 2 to 4.6 eV narrower than our G₀W₀'s and 3.8 narrower than one measured band gap, though 0.3 above one edge of absorption."}, "values": {"band_gap_eV": 5.8, "gap_type": "direct", "valence_top_at": "A", "conduction_bottom_at": "A", "least_direct_gap_eV": 5.8, "band_gap_with_spin_orbit_eV": 5.78}, "structure": {"origin_choice": 2, "cell": {"a": 5.724, "c": 4.162}, "sites": [["P", "2a", 0.75, 0.25, 0], ["H", "8i", 0.25, 0.5516, 0.1983], ["Cl", "2c", 0.25, 0.25, 0.6189]], "relaxed_in": "r²SCAN+rVV10", "starting_structure": "a calculated one, made by putting other elements into a structure from the Materials Project or the Crystallography Open Database and relaxing it with the learned potential PET-OMat"}, "ground_state": {"method": "r²SCAN+rVV10", "program": "dft", "energy_above_hull_meV_per_atom": 0, "band_gap_eV": 4.97, "magnetic_order": "none"}, "notes_on_the_results": {"notes": ["The gap with spin–orbit coupling is HSE06's, less the 0.02 eV that the coupling takes from the gap in r²SCAN on this structure."]}, "run_times": {"this_property": ["HSE06 single point with band energies (12 atoms, 54 k-points, bands at 4 k-points): 8 s on 16 vCPUs (Intel Xeon).", "r²SCAN single point, 2 runs (12 atoms): 3 s (72 k-points) and 8 s (300 k-points) on 4 vCPUs (Intel Xeon).", "r²SCAN single point with band energies, 2 runs (12 atoms, 72 k-points): 4 s (bands at 3 k-points) and 6 s (bands at 68 k-points) on 4 vCPUs (Intel Xeon).", "r²SCAN+SOC single point with band energies (12 atoms, 72 k-points, with a search for the band edges over many further k-points): 6 s on 16 vCPUs (Intel Xeon).", "Together these used 5.1 vCPU-minutes.", "Of these, the runs added for a study of the band edges with spin–orbit coupling (methods run: r²SCAN, r²SCAN+SOC) used 3.0 vCPU-minutes.", "A calculation may also rest on runs that weren't added for it."]}}